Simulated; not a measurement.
{"step": "SiH2OCH(CH3)2* → CH3CH(CH3)O* + SiH2*", "face": "Ti₅Si₃(0001)", "about": "Part of a network of reactions for the thermal atomic layer deposition of Ti5Si3 on itself. The slab was cut from the crystal at rev-vdW-DF2's lattice (a = 7.444, c = 5.105 Å), and is 7.7 Å thick, with its lowest 53% of atoms held and Si and Ti outermost. In rev-vdW-DF2 it had the lowest surface energy of 13 endings of 3 low-index faces that aren't polar, each in its smallest cell, at chemical potentials midway between those of the film's equilibria with its two neighbouring solids. It's a magnet in rev-vdW-DF2, with up to 0.3 μB on an atom, and the learned potentials that proposed its structures take no spin. In rev-vdW-DF2's tests of this slab with Cl, CO and an adatom, a finer k-mesh than the energies' moved an energy of adsorption by up to 0.005 eV (0.2%), and more held layers by 0.08 eV (3.8%), where the percentages are of those energies' mean size. The moments lie in the slab's held underside, and the calculated crystal has none. They vary by a few μB a cell with the method and the k-mesh, at little cost in energy. r²SCAN+rVV10 would make the clean slab a stronger magnet, and 10 meV an atom lower than without spin, but that state isn't used.", "method": "Plane-wave PAW DFT in our DFT code. rev-vdW-DF2 made the structures and vibrations, from starts that learned potentials proposed, and r²SCAN+rVV10, optB88-vdW and RPBE are single points on those structures. optB88-vdW is close kin to rev-vdW-DF2, so their agreement shows little, and RPBE has no dispersion, so it binds large fragments too weakly. A star marks what is adsorbed. Each fragment is alone in its cell on a clean face, where a film that grows is crowded and rough. Energies are electronic, with no zero-point energy unless they say so. The slab is Ti54Si36, with its lowest 48 atoms held, in a cell of 1.44 nm² by 25 Å, with a dipole correction. Its k-mesh is 2×2 shifted for structures and 3×3 shifted for energies, which are extrapolated from a Gaussian smearing of 0.2 eV. Each energy had a search for lower electronic states. rev-vdW-DF2's also tested for a magnet, and the other methods have spin only where it found one. Wavenumbers are with the slab held still, so by the reduced mass the stretch of a bond to one of its atoms is too low, by up to about half where that atom is much the lighter. Reactants and products are each at their lowest found, and apart, from runs that aren't among those timed here. Atoms count as bonded within 1.22 times the sum of their covalent radii plus 0.1 Å, and hollows of different stacking aren't told apart.", "search": "The learned potential PET-MAD began 18 scans and 40 guesses with the bonds half made, and refined the lowest, which it also tried at 24 other places. Another learned potential climbed from 32 copies of the lowest tops. DFT tried 4 of the lowest paths, and a lower one may exist. Moves between sites and conformers are taken to be faster than the step. One calculator jumped between all these structures, which is the likely cause of any warning on its trajectory's energy.", "known_errors": ["Against 15 barriers of small molecules on Ru, Rh, Ir and NiAl, derived from measurements (three are those of functionals that match molecular beams, one of them RPBE), the mean absolute error was 0.41 eV (46% of the mean size) in rev-vdW-DF2, 0.50 (55%) in r²SCAN+rVV10, 0.35 (39%) in optB88-vdW and 0.16 (18%) in RPBE. On average rev-vdW-DF2 put the 7 from the gas 0.56 eV (77%) too low, the 5 splittings on the surface 0.29 eV (31%) too low and the 3 recombinations 0.28 eV (22%) too high. In rev-vdW-DF2, 29 differences between them of over 0.2 eV (0.87 on average) were 58% off, and 86% had the right sign. So rev-vdW-DF2 missed our pass mark (0.2 eV and 25%, with differences under 50% off and 85% right in sign). RPBE met it. Trends between faces are barely tested. No measured case had a halogen, a precursor or a large ligand, or was on Mo or a silicide.", "A random 162 steps were searched again on PET-MAD alone, about three times as hard and from another seed. In rev-vdW-DF2 its top was over 0.1 eV lower (about 14% of a typical barrier) in 24, and that much higher in 11. Only 10 of the lower ones were converged saddles that lead to the products, and those were at most 0.5 eV lower.", "As a test of the program alone, VASP made r²SCAN+rVV10 single points on the same structures for 1099 steps of smaller fragments without spin. Its barriers differed from our DFT code's by a mean 0.004 eV (0.6% of their mean size), and by at most 0.03."], "outcome": "The top is a saddle that was converged on DFT's forces, with a negative curvature along its mode. DFT relaxations from its two sides gave the structures before and after it. Those could stop at 0.05 eV/Å, so either may be a shelf and no true minimum.", "top_above_the_reactants_eV": {"rev-vdW-DF2": 0.47, "r²SCAN+rVV10": 0.6, "optB88-vdW": 0.49, "RPBE": 0.41, "range": "0.19 eV, 39% of their mean size (0.13 eV without RPBE)"}, "reaction_energy_eV": {"rev-vdW-DF2": -0.92, "r²SCAN+rVV10": -0.92, "optB88-vdW": -0.85, "RPBE": -0.47, "range": "0.45 eV, 57% of their mean size (0.07 eV without RPBE)", "signs": "agree"}, "rates": {"about": "By transition-state theory, at kT/h over the highest in free energy of the top and the two sides, with no tunnelling, diffusion or count of equivalent paths. Where two fragments meet, a constant is per site, and is to be multiplied by both coverages. The adsorbate's atoms vibrate harmonically on a rigid slab, with imaginary modes and those under 50 cm⁻¹ raised to that, which understates the entropy of what is loosely bound.", "°C": [200, 300, 400], "forward": {"rev-vdW-DF2_zero_point_change_to_the_top_eV": -0.04, "rev-vdW-DF2_prefactor_over_the_top_at_300_°C_per_s": "1.2e+13", "log10_rate_constant_per_s": {"rev-vdW-DF2": [8.4, 9.2, 9.9], "r²SCAN+rVV10": [7.0, 8.1, 8.9], "optB88-vdW": [8.2, 9.1, 9.7], "RPBE": [9.0, 9.8, 10.3], "range": [2.0, 1.7, 1.4], "range_without_RPBE": [1.4, 1.1, 1.0]}}, "backward": {"rev-vdW-DF2_zero_point_change_to_the_top_eV": 0.02, "rev-vdW-DF2_prefactor_over_the_top_at_300_°C_per_s": "1.8e+13", "log10_rate_constant_per_s": {"rev-vdW-DF2": [-1.8, 0.9, 2.7], "r²SCAN+rVV10": [-3.2, -0.3, 1.7], "optB88-vdW": [-1.3, 1.3, 3.1], "RPBE": [3.6, 5.3, 6.5], "range": [6.8, 5.6, 4.8], "range_without_RPBE": [1.9, 1.6, 1.4]}}}, "in_rev-vdW-DF2": {"apart": {"SiH2OCH(CH3)2*": "O to 1 Ti; Si to 3 Ti; H to 1 Ti", "CH3CH(CH3)O*": "O to 3 Ti", "SiH2*": "Si to 3 Ti; H to 1 Ti (×2)"}, "along_the_path": {"before": {"eV_against_the_top_on_the_structures_mesh": -0.45, "parting_O11–Si12_Å": 1.74, "bonded": "O to 1 Ti; Si to 3 Ti; H to 1 Ti"}, "top": {"eV_against_the_top_on_the_structures_mesh": 0.0, "parting_O11–Si12_Å": 2.44, "bonded": "O to 1 Ti; Si to 3 Ti; H to 1 Ti"}, "after": {"eV_against_the_top_on_the_structures_mesh": -0.03, "parting_O11–Si12_Å": 2.9, "bonded": "O to 1 Ti; Si to 1 Si and 3 Ti; H to 1 Ti"}}, "at_the_top": {"bonds_to_the_slab_Å": {"O11–Ti(s)": [1.83], "Si12–Ti(s)": [2.52, 2.53, 2.7], "H14–Ti(s)": [1.93]}, "own_bonds_Å": {"C1–C5": 1.52, "C5–C7": 1.52, "C5–O11": 1.43, "Si12–H13": 1.5, "Si12–H14": 1.59}, "bader_charge_e": -0.96, "bader_charges_e": {"C1": 0.03, "C5": 0.5, "C7": 0.02, "O11": -1.11, "Si12": 0.85}, "work_function_eV": {"clean": 4.54, "with_it": 4.21}, "d_band_centre_of_the_bonded_atoms_when_clean_eV": 0.95, "moment_of_the_cell_μB": {"clean": 2.07, "with_it": 2.33}, "largest_move_of_a_slab_atom_Å": 0.34, "wavenumbers_cm-1": "111i 48 56 72 136 154 208 223 226 257 289 401 431 469 500 537 624 839 901 916 961 1093 1118 1148 1247 1303 1309 1345 1362 1426 1430 1438 1452 1620 2116 2864 2941 2947 3008 3014 3019 3021", "structure_Å": "C1 0.00 0.00 4.11; H2 0.10 0.98 3.63; H3 0.99 -0.33 4.45; H4 -0.65 0.10 4.99; C5 -0.60 -1.01 3.14; H6 -1.59 -0.65 2.81; C7 -0.73 -2.41 3.71; H8 -1.42 -2.40 4.57; H9 0.24 -2.79 4.06; H10 -1.13 -3.10 2.95; O11 0.20 -1.04 1.96; Si12 2.37 -2.13 1.64; H13 2.57 -1.91 3.11; H14 2.02 -3.69 1.73; Ti(s) 0.42 -1.01 0.14; Ti(s) 1.99 -3.81 -0.20; Ti(s) 3.60 -0.98 -0.24"}}, "doubts": ["Some of these results are doubtful; see the notes after them."], "notes_on_the_results": {"doubts": ["SiH2OCH(CH3)2* has no spin in r²SCAN+rVV10, which would make the slab a stronger magnet. Its energy includes rev-vdW-DF2's change with spin less the clean slab's, of -0.01 eV.", "SiH2OCH(CH3)2* had the program's warning on its electronic state: unconfirmed state.", "CH3CH(CH3)O* has no spin in r²SCAN+rVV10, which would make the slab a stronger magnet. Its energy includes rev-vdW-DF2's change with spin less the clean slab's, of -0.03 eV.", "CH3CH(CH3)O* had the program's warning on its electronic state: unconfirmed state.", "SiH2* has no spin in r²SCAN+rVV10, which would make the slab a stronger magnet. Its energy includes rev-vdW-DF2's change with spin less the clean slab's, of -0.01 eV.", "SiH2* had the program's warning on its electronic state: unconfirmed state.", "The top has no spin in r²SCAN+rVV10, which would make the slab a stronger magnet. Its energy includes rev-vdW-DF2's change with spin less the clean slab's, of -0.01 eV.", "The top had the program's warning on its electronic state: unconfirmed state."]}, "run_times": ["a search for a fragment's poses with the learned potential PET-MAD (104 atoms): 1,123 s on 16 vCPUs (AMD EPYC).", "a search for a step's saddles with the learned potential PET-MAD (104 atoms): 2,119 s on 16 vCPUs (Intel Xeon).", "rev-vdW-DF2 search for a saddle and its ends in our DFT code, with the learned potential PET-MAD choosing the steps, 2 runs (104 atoms): 2,631 to 2,632 s each on 16 vCPUs (Intel Xeon).", "rev-vdW-DF2 relaxation of a slab in our DFT code (90 atoms): 360 s on 16 vCPUs (AMD EPYC).", "rev-vdW-DF2 single point on a slab in our DFT code, with a search for lower electronic states, 4 runs (90 to 104 atoms): 38 to 9,352 s each on 16 vCPUs (AMD EPYC, Intel Xeon).", "r²SCAN+rVV10 single point on a slab in our DFT code, with a search for lower electronic states, 2 runs (90 to 104 atoms): 334 to 559 s each on 16 vCPUs (Intel Xeon).", "optB88-vdW single point on a slab in our DFT code, with a search for lower electronic states (90 atoms): 889 s on 16 vCPUs (AMD EPYC).", "RPBE single point on a slab in our DFT code, with a search for lower electronic states (90 atoms): 1,175 s on 16 vCPUs (AMD EPYC).", "searches for saddles and their ends with a learned potential, and not DFT (104 atoms): 25 s on one shared H100.", "rev-vdW-DF2 single point on a slab in our DFT code, with a search for lower electronic states (104 atoms): 2,379 s on 32 vCPUs (Intel Xeon).", "optB88-vdW single point on a slab in our DFT code, with a search for lower electronic states (104 atoms): 2,017 s on 32 vCPUs (Intel Xeon).", "RPBE single point on a slab in our DFT code, with a search for lower electronic states (104 atoms): 447 s on 32 vCPUs (AMD EPYC).", "rev-vdW-DF2 force constants of an adsorbate by finite differences in our DFT code, 3 runs (104 atoms): 1,387 to 2,274 s each on 16 vCPUs (AMD EPYC, Intel Xeon)."]}